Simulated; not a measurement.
{"material": "amorphous La₀.₉Si₀.₁O₁.₁₃N₀.₂₈ on GaN", "family": "amorphous insulators on GaN and silicon carbide", "design": {"channel": "GaN", "host": "La", "guest": "Si", "share": 0.1, "nitrogen": 0.2}, "what": "band alignment of amorphous La₀.₉Si₀.₁O₁.₁₃N₀.₂₈ on GaN(0001)", "method": "The line-up is the mean of 10 stacks in r²SCAN, and the insulator's edges are the median of 6 vibrating cells in dielectric-dependent PBE0. All were quenched with the learned potential PET-MAD. The channel's edges are HSE06's, with spin–orbit coupling. The code is our DFT code, but for the channel's lattice and spin–orbit shift and the permittivity, which are VASP's. The interfaces are abrupt, with no interlayer. A stack has a gap if r²SCAN gives it over 0.3 eV at its one k-point. The others are averaged in, and the barriers are unsound if they are the majority. The optical permittivity is from r²SCAN in VASP.", "check_against_measurements": {"summary": "Barriers for holes were compared with 18 photoemission values from three groups, mostly of simple oxides on GaN. A change of insulator within one group's values was 0.63 eV off, against 1.03 eV for predicting no change, but among the metal oxides alone it was hardly better than predicting no change. Barriers for electrons failed the same check (1.6 eV off, no better than no change), and oxynitrides, the interface's own dipole and the other properties are unchecked.", "properties": {"barrier for holes": {"bar": "missed, with an error in a change of 0.63 eV, where 0.5 was allowed and predicting no change gives 1.03", "least_change_taken_as_resolved": "0.65 eV"}}, "failed": {"barrier for electrons": "an error in a change of 1.63 eV, against a bar of 0.50 and 1.60 for predicting no change"}}, "known_limit": "Against 12 measured cases on GaN and SiC, ten of this method's conduction edges were within about 0.8 eV, as often high as low. MgO's was about 3 eV too low, and that of an oxide of Al and Ti 1.5 eV too high. So a change in the barrier for electrons between insulators was no better than predicting none.", "caveats": ["By our own rule, a cell is partly crystallised if its cations' strongest Bragg peak is over half a perfect crystal's. Glassy ones have 0.15 to 0.4 of it, and some lie between.", "The hybrid's gaps of these glasses can miss those of real films by about 2 eV either way. Silica's is 9.9 eV against a measured 8.9 (Afanas'ev and Stesmans, 2000), and MgO's barriers on GaN are 2.3 eV for holes and 0.1 for electrons, against a measured 1.2 and 2.8 (Supardan and colleagues, 2019)."], "against_photoemission": "This very pair wasn't compared. In the check's La₂O₃ on GaN, the barrier for holes is 0.97 eV below one group's measured value. Nitrogen moves the valence edge, and this design may miss by another amount.", "percent_of_stacks_with_a_gap": 80.0, "channel_gap_ev": 3.154, "values": {"electron_barrier_ev": 1.117, "hole_barrier_ev": -0.572, "insulator_gap_ev": 3.699, "density_g_cm3": 5.769, "optical_permittivity": 4.532}, "standard_errors_of_sampling": {"electron_barrier_ev": 0.138, "hole_barrier_ev": 0.146, "insulator_gap_ev": 0.058, "density_g_cm3": 0.055, "optical_permittivity": 0.059}, "partly_crystallised_but_counted_with_the_rest": {"stacks": "0 of 10", "cells_of_the_glass": "0 of 6"}, "definitions": "The barrier for holes is the channel's valence edge less the insulator's, and that for electrons is the insulator's conduction edge less the channel's. By our own rule, the glass's valence edge passes over one filled level for every 20 anions, which in oxides usually puts it 0.2 to 0.7 eV under the highest, and with nitrogen can put it further. Its conduction edge passes over up to as many empty levels that are spread over fewer than ten atoms.", "run_times": ["r²SCAN and HSE06 on the channel's crystal in our DFT code (4 atoms): 11 s on 16 vCPUs (Intel Xeon).", "melt, quench and vibrations of the glass with PET-MAD, 6 runs (94 atoms): 1,555 to 1,747 s each on 4 vCPUs (AMD EPYC).", "r²SCAN relaxation of the glass in our DFT code, 6 runs (94 atoms): 402 to 794 s each on 16 vCPUs (Intel Xeon).", "levels of the glass in our DFT code, once with HSE06 and twice with dielectric-dependent PBE0, 6 runs (94 atoms): 447 to 612 s each on 16 vCPUs (Intel Xeon).", "melt and quench of the insulator on the channel with PET-MAD, 10 runs (275 atoms): 1,205 to 2,449 s each on 16 vCPUs (AMD EPYC).", "r²SCAN relaxation of the stack in our DFT code, 10 runs (365 atoms): 648 to 1,659 s each on 16 vCPUs (Intel Xeon)."]}